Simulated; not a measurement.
{"what": "Modifying a surface, as before an etch: added HCl, on bare hexagonal La₂O₃(0001)", "coverage": "9 HCl molecules in the cell, which is 7.5 per nm², or 1 for each (1×1) cell of the unreconstructed face", "series": "The coverage changes, through 1, 2, 4, 7, 9 and 14 in the cell.", "method": "Plane-wave PAW DFT in our DFT code, with a smooth cutoff centred on 570 eV, a Γ-centred 2×2 mesh, a dipole correction, and Gaussian smearing of 0.02 eV, extrapolated to zero. Slabs and gases were relaxed in r²SCAN+rVV10. RPBE, rev-vdW-DF2 and HSE06 are single points on the r²SCAN+rVV10 structures and lattice, and of those only rev-vdW-DF2 has dispersion. The cell keeps the untreated lattice, so a modified layer can be strained. Energies have no zero-point, thermal or spin–orbit terms, and none is a barrier. Each slab's energy had a search for lower electronic states, spin-polarised ones included (a lighter one in HSE06). Each gas is the lowest of a few shapes, in each functional's own lowest spin, which needn't be the measured ground state.", "starting_surface": "La₃₆O₅₄, over 120.3 Å². The slab was cut from the bulk crystal, with 2 layers of five planes, of which the lowest is held. Its back is bare and relaxed.", "search": "Basin hopping with short anneals, on the learned potentials PET-MAD-XS and PET-MAD-S (1.6), which have no spin, tried 29,223 structures, with the added atoms on the surface, in its bonds and beneath it. From the lowest, 200 more were tried on another learned potential. The lowest structures at a neighbouring coverage (after a further search) and with other added elements were also tried here, first on a learned potential. The surface's own atoms could move, but none was added or lost. A structure didn't count if a molecule had come off (but for a hydride that hydrogen bonds hold), if two like added atoms had bonded, if one lay among the held atoms, or if it stood over 6 Å above the starting top. DFT calculated 20 of them and relaxed 16, with PET-MAD-S choosing the optimiser's steps. The lowest in this cell needn't be the real surface's form, nor one that it can reach.", "known_errors": "This surface's values haven't been checked against measurements. On elemental metals, r²SCAN+rVV10 overbound 14 measured adatoms by a mean 12% of their bonds (0.41 eV), and RPBE erred by 5%. Against nine measured enthalpies of reactions among main-group gases, the bare electronic energies were off by a mean 2% (0.16 eV) in r²SCAN+rVV10, 8% in RPBE, 5% in rev-vdW-DF2 and 2% in HSE06. Against four of tungsten's fluorides, which also lack spin–orbit coupling, r²SCAN+rVV10 overbound by a mean 7% (0.9 eV). Removal energies haven't been checked against measurements, and aren't etch rates. They can jump by several eV between coverages, with how well the hole heals. Of about 1,600 whose remaining atoms another calculation also reached, a fifth were over 10% lower with the rest in its lowest known form. RPBE's removal energies can be far below the others'. In one test each on Si, TiN and HfO₂, relaxing the slabs in RPBE at its own volume raised them by 1, 5 and 19% (up to 0.65 eV), which closed under a fifth of that difference. A second search, twice as hard and from another seed, ended over 0.05 eV a cell above or below the first in 3 of 78 plain overlayers, and in 33 of 76 rebuilt layers. Those 33 differed by a median 3% of the mean reaction energy (0.04 eV), and four by over 10%. On the same structures and one k-point, VASP differed from our DFT code by a mean 0.7% in both 173 reaction energies (0.01 eV) and 100 removal energies (0.03 eV). Lower structures can still have been missed. A rebuilt layer's shift of levels depends on the structure that its search ended in, which all the methods share. In 76 such layers a second search moved it by a mean 22% (0.24 eV) in r²SCAN+rVV10, and by up to 2 eV, with a change of sign. It moved 78 plain overlayers' shifts by a mean 4%, and seven of those by 0.05 to 0.5 eV.", "lowest_structure_in_r²SCAN+rVV10": "Back bonds broken in the cell: 28. Added atoms that lie beneath a neighbour, other than H on N, O or a halogen: 3. Atoms other than H, N, O, S and halogens that lie over 1.2 Å from the starting places that they best match: 9 La (up to 3.0 Å; 4 lifted by over 1.5 Å, and at most 2.2). With so many moved, another matching of the atoms could give far fewer broken and new bonds. Still whole: 0 of the 9 HCl. New bonds among the surface's own atoms: 7 La–O.", "reaction_energies_eV (negative is downhill)": [{"reaction": "HCl(g) → HCl(surface, split or whole)", "mean_from_the_starting_surface": {"r²SCAN+rVV10": -2.25, "RPBE": -1.64, "rev-vdW-DF2": -2.01, "HSE06": -2.11}, "methods_on_its_sign": "they agree", "mean_from_7_to_9_in_the_cell": {"r²SCAN+rVV10": -2.18, "RPBE": -1.24, "rev-vdW-DF2": -1.9, "HSE06": -1.74}}], "taking_off_an_atom": {"about": "The energy to take one atom of the surface into the gas, alone or with ligands from within 5 Å. PET-MAD-S ranked up to 12 unlike atoms that have enough within that reach, mostly with only their own and the nearest others, and DFT relaxed what the easiest of those left behind. That had no further search, so each value is an upper bound on its reaction's energy in this cell. A lone atom was taken from a modified site. Bonds and moves are net changes, since a like atom can drop into the hole. Only these products were tried.", "from_this_surface": [{"leaves_as": "LaCl₃(g)", "its_unpaired_electrons_in_r²SCAN+rVV10": 0, "energy_eV": {"r²SCAN+rVV10": 7.1, "RPBE": 4.06, "rev-vdW-DF2": 6.49, "HSE06": 5.7}, "methods_on_the_sign": "they agree", "bonds_cut": {"La–O": 3, "La–Cl": 7}, "net_bonds_gained_by_the_rest": {"La–O": 1}, "its_ligands": "It had 3 of its 3 ligands already.", "atoms_tried": 9, "largest_move_of_the_rest_Å": 3.45}, {"leaves_as": "H₂O(g)", "its_unpaired_electrons_in_r²SCAN+rVV10": 0, "energy_eV": {"r²SCAN+rVV10": 1.88, "RPBE": 1.16, "rev-vdW-DF2": 1.68, "HSE06": 1.6}, "methods_on_the_sign": "they agree", "bonds_cut": {"O–H": 2, "La–O": 3}, "its_ligands": "It had none of its 2 ligands, and took 2 from other atoms.", "atoms_tried": 12, "largest_move_of_the_rest_Å": 0.91}]}, "the_modified_layer": {"about": "All in r²SCAN+rVV10, as means over each group. For the surface's own atoms, two numbers are the values before and after the modification. Bonds are judged by distance. A back bond joins two of the starting surface's atoms, other than H and terminal groups, and counts as broken once it's 25% longer or another atom has gone into it. ICOHP (more negative for a stronger covalent bond, and not a bond energy) and the bond order ICOBI come from our DFT code's own, still provisional projection, and compare only between bonds of the same elements. Bader's charges are left out where their basins are in doubt. Löwdin's depend on the projection, and show only trends. An H on an anion can lie near enough to La to count as bonded to it, here and in the removals, which is only a contact.", "added_atoms": [{"atoms": "5 Cl, bonded to 3 La", "height_over_those_Å": 1.72, "Bader_charge_e": -0.77, "Löwdin_charge_e": -0.37, "Cl–La": {"length_Å": 3.022, "range_Å": [2.85, 3.17], "ICOHP_eV": -2.13, "ICOBI": 0.33}}, {"atoms": "2 Cl, bonded to 4 La, with at least one of those over 0.6 Å above it", "height_over_those_Å": 0.76, "Bader_charge_e": -0.78, "Löwdin_charge_e": -0.3, "Cl–La": {"length_Å": 3.116, "range_Å": [2.97, 3.37], "ICOHP_eV": -1.65, "ICOBI": 0.23}}, {"atoms": "1 Cl, bonded to 3 La, with at least one of those over 0.6 Å above it", "height_over_those_Å": 0.4, "Bader_charge_e": -0.78, "Löwdin_charge_e": -0.28, "Cl–La": {"length_Å": 3.034, "range_Å": [2.96, 3.13], "ICOHP_eV": -1.86, "ICOBI": 0.26}}, {"atoms": "1 Cl, bonded to 2 La", "height_over_those_Å": 1.34, "Bader_charge_e": -0.77, "Löwdin_charge_e": -0.37, "Cl–La": {"length_Å": 2.935, "range_Å": [2.84, 3.03], "ICOHP_eV": -2.61, "ICOBI": 0.41}}, {"atoms": "8 H, bonded to 1 O", "height_over_those_Å": 0.05, "Bader_charge_e": 0.57, "Löwdin_charge_e": 0.37, "H–O": {"length_Å": 0.972, "ICOHP_eV": -9.45, "ICOBI": 0.77}}, {"atoms": "1 H, bonded to 2 La and 1 O", "height_over_those_Å": 0.04, "Bader_charge_e": 0.57, "Löwdin_charge_e": 0.34, "H–O": {"length_Å": 1.0, "ICOHP_eV": -9.18, "ICOBI": 0.66}, "H–La": {"length_Å": 2.393, "range_Å": [2.35, 2.44], "ICOHP_eV": -0.44, "ICOBI": 0.03}}], "lowest_and_highest_added_atom_over_the_starting_top_Å": [-1.74, 2.99], "mean_distance_to_the_nearest_like_added_atom_Å": {"H": 3.45, "Cl": 3.8}, "the_surface's_atoms": [{"atoms": "6 La, bonded to 1 Cl of the added atoms", "rise_Å": 0.41, "Bader_charge_e": [2.08, 2.14], "change_of_Löwdin_charge_e": 0.01, "back_bonds_an_atom": {"before": 6.3, "kept": 4.8, "broken": 1.5, "new": {"O": 1.0}}, "kept_back_bonds": {"to": "O", "length_Å": [2.471, 2.462], "ICOHP_eV": [-3.56, -3.44], "ICOBI": [0.525, 0.492]}}, {"atoms": "3 La, bonded to 2 Cl of the added atoms", "rise_Å": -0.07, "Bader_charge_e": [2.08, 2.09], "change_of_Löwdin_charge_e": -0.08, "back_bonds_an_atom": {"before": 7.0, "kept": 5.0, "broken": 2.0}, "kept_back_bonds": {"to": "O", "length_Å": [2.447, 2.38], "ICOHP_eV": [-3.48, -3.89], "ICOBI": [0.486, 0.538]}}, {"atoms": "1 lifted La, bonded to 2 Cl of the added atoms", "rise_Å": 2.0, "Bader_charge_e": [2.09, 2.15], "change_of_Löwdin_charge_e": -0.04, "back_bonds_an_atom": {"before": 6.0, "kept": 4.0, "broken": 2.0}, "kept_back_bonds": {"to": "O", "length_Å": [2.442, 2.403], "ICOHP_eV": [-3.9, -3.8], "ICOBI": [0.587, 0.542]}}, {"atoms": "1 La, bonded to 2 Cl and 1 H of the added atoms", "rise_Å": 0.96, "Bader_charge_e": [2.09, 2.14], "change_of_Löwdin_charge_e": -0.06, "back_bonds_an_atom": {"before": 6.0, "kept": 5.0, "broken": 1.0}, "kept_back_bonds": {"to": "O", "length_Å": [2.496, 2.456], "ICOHP_eV": [-3.51, -3.35], "ICOBI": [0.534, 0.481]}}, {"atoms": "3 lifted La, bonded to 4 Cl of the added atoms", "rise_Å": 2.14, "Bader_charge_e": [2.09, 2.12], "change_of_Löwdin_charge_e": -0.08, "back_bonds_an_atom": {"before": 6.0, "kept": 3.0, "broken": 3.0}, "kept_back_bonds": {"to": "O", "length_Å": [2.597, 2.352], "ICOHP_eV": [-2.8, -4.42], "ICOBI": [0.437, 0.646]}}, {"atoms": "1 La, bonded to 1 H of the added atoms", "rise_Å": 0.1, "Bader_charge_e": [2.08, 2.13], "change_of_Löwdin_charge_e": 0.07, "back_bonds_an_atom": {"before": 7.0, "kept": 7.0, "new": {"O": 1.0}}, "kept_back_bonds": {"to": "O", "length_Å": [2.521, 2.528], "ICOHP_eV": [-3.08, -2.88], "ICOBI": [0.438, 0.402]}}, {"atoms": "8 O, bonded to 1 H of the added atoms", "rise_Å": 0.2, "Bader_charge_e": [-1.39, -1.33], "change_of_Löwdin_charge_e": -0.01, "back_bonds_an_atom": {"before": 3.8, "kept": 2.6, "broken": 1.1, "new": {"La": 0.5}}, "kept_back_bonds": {"to": "La", "length_Å": [2.468, 2.555], "ICOHP_eV": [-3.72, -2.59], "ICOBI": [0.558, 0.35]}}, {"atoms": "1 lifted O, bonded to 1 H of the added atoms", "rise_Å": 1.54, "Bader_charge_e": [-1.38, -1.33], "change_of_Löwdin_charge_e": -0.03, "back_bonds_an_atom": {"before": 3.0, "kept": 3.0}, "kept_back_bonds": {"to": "La", "length_Å": [2.347, 2.522], "ICOHP_eV": [-4.56, -2.78], "ICOBI": [0.679, 0.374]}}], "broken_back_bonds_in_the_cell": 28}, "levels_eV": {"about": "The edges are the highest filled and lowest empty levels on the mesh, from the vacuum over the top face. The whole slab's are often states of its untreated back, so the upper half's take only levels with a third or more of their weight above about the starting slab's middle, and can jump by 1 eV or more as a level crosses that share. They are a thin slab's, which may be surface states, and aren't the bulk's ionisation energy or electron affinity.", "edges": {"r²SCAN+rVV10": {"before": {"whole_slab": [-5.77, -1.34], "upper_half": [-5.77, -1.35]}, "after": {"whole_slab": [-6.52, -2.18], "upper_half": [-6.78, -2.18]}}, "HSE06": {"before": {"whole_slab": [-6.39, -1.05], "upper_half": [-6.39, -1.05]}, "after": {"whole_slab": [-7.13, -1.74], "upper_half": [-7.47, -1.74]}}}, "rise_of_the_vacuum_level_over_the_held_atoms'_potential": {"r²SCAN+rVV10": 0.73, "RPBE": 0.8, "rev-vdW-DF2": 0.67, "HSE06": 0.7}}, "other_structures": {"others_that_r²SCAN+rVV10_relaxed_to_within_0.01_to_0.2_eV_a_cell": 8, "some_with_other_sites_or_bonds (which needn't be the next lowest)": [{"r²SCAN+rVV10_energy_above_this_one_eV_a_cell": 0.23, "added_atoms": "9 Cl bonded to 3 La; 9 H bonded to 1 La and 1 O. Broken bonds of the surface's own: 27. New ones: 9."}]}, "structure": {"about": "Relaxed in r²SCAN+rVV10, in Cartesian Å, and without its 45 deepest atoms.", "cell": [[11.786, 0.0, 0.0], [-5.893, 10.207, 0.0], [0.0, 0.0, 30.0]], "added": ["Cl 2.24 1.08 15.27", "Cl 0.00 5.10 15.05", "Cl 5.06 7.54 15.00", "Cl 7.03 4.19 14.99", "Cl 8.87 0.77 14.92", "H 4.37 5.03 14.59", "Cl -1.58 8.23 14.59", "H 5.77 1.16 14.43", "H 1.44 7.75 14.19", "H 4.42 9.51 11.54", "H 6.53 6.11 11.49", "H 8.28 2.78 11.48", "H 1.60 4.60 11.21", "H 2.31 2.94 10.77", "Cl -3.51 7.09 10.74", "Cl -1.67 3.58 10.71", "Cl 0.23 0.18 10.70", "H -1.47 9.76 10.53"], "others": ["La 5.65 10.20 13.85", "O 3.88 4.71 13.82", "La 7.72 6.83 13.81", "La 9.62 3.43 13.75", "La 1.80 3.40 13.67", "O 5.58 1.11 13.48", "O -0.22 2.23 13.46", "O 1.58 7.79 13.24", "O -4.35 9.01 13.21", "O -2.37 5.54 13.09", "La 3.49 0.05 12.63", "La 5.49 3.34 12.35", "O 3.92 9.20 12.31", "La 3.63 6.73 12.31", "La 1.53 10.10 12.26", "O 7.83 2.41 12.26", "O 5.98 5.83 12.24", "O 3.26 2.35 12.22", "La -0.44 6.75 12.14", "O 1.60 5.22 11.98", "O -0.51 9.08 11.59", "O 5.76 3.37 10.09", "O 3.82 6.78 10.08", "O 3.72 0.09 10.06", "O 1.94 10.19 10.02", "O 1.93 3.41 10.00", "O -0.04 6.72 9.89", "La 0.05 9.01 8.79", "La 1.94 5.70 8.74", "La 5.79 5.61 8.74", "La 7.76 2.20 8.73", "La 3.84 9.04 8.73", "La 3.95 2.28 8.73", "La 0.05 2.30 8.63", "La -1.88 5.71 8.61", "La -3.89 9.12 8.61", "O 7.86 4.55 8.12", "O 5.91 7.94 8.11", "O 9.84 1.15 8.09", "O 5.88 1.11 8.02", "O 3.93 4.54 7.99", "O 1.97 7.94 7.99", "O -1.99 7.95 7.99", "O 1.94 1.13 7.99", "O -0.01 4.50 7.97"]}, "run_times": ["r²SCAN+rVV10 relaxation of the starting surface in our DFT code, with other functionals' single points (90 atoms): 2,592 s on 16 vCPUs (Intel Xeon).", "r²SCAN+rVV10 relaxations of a gas in our DFT code, with other functionals' single points, 3 runs (2 to 4 atoms): 187 to 800 s each on 8 vCPUs (AMD EPYC, Intel Xeon).", "relaxations with the treatment undone, on the learned potential PET-MAD-S (1.6): 33 s on 16 vCPUs (AMD EPYC 9755).", "HSE06 single points in our DFT code, from r²SCAN+rVV10's states, 2 runs (90 to 108 atoms): 48 to 110 s each on one H100.", "basin hopping on the learned potentials PET-MAD-XS and PET-MAD-S (1.6), 6 runs (108 atoms): 2,394 to 5,215 s each on 16 vCPUs (AMD EPYC, Intel Xeon).", "random changes to structures, with no calculation: 10 s on 4 vCPUs (Intel Xeon).", "relaxations with a learned potential, and not DFT, 6 runs (108 atoms): 2 to 20 s each on one shared H100.", "r²SCAN+rVV10 relaxations of a coverage's candidates in our DFT code, with other functionals' single points (108 atoms): 6,684 s on 16 vCPUs (Intel Xeon).", "r²SCAN+rVV10 relaxations of the surfaces that products leave behind, in our DFT code, with other functionals' single points (104 atoms): 2,671 s on 16 vCPUs (AMD EPYC)."]}